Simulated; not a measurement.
{"formula": "AcMo(BO3)2", "space_group": "R-3", "property": "refractive index and optical absorption", "method": {"name": "r²SCAN+U by independent particles, moved to HSE06's gap, without excitons, local fields, phonons or spin–orbit coupling", "program": "dft", "known_error": "We have no test on magnets, and in our tests on 54 other crystals with direct gaps over 1.2 eV, it missed the refractive index measured below the gap by 3% on average."}, "notes": ["In a magnet one shift for all transitions is crude, and those within an ion's own shell, which colour many such crystals, are missing.", "Spin–orbit coupling, which is left out, may change the gap and this spectrum.", "The onsets share the error of HSE06's gap. In our one test on a magnet of a 4d or 5d metal HSE06's gap was about 2 eV wider than the measured one, and in 44 magnetic insulators of 3d metals it missed by 0.7 eV on average.", "Coordinates of k are in the reciprocal axes of the conventional cell.", "The remaining notes are on the crystal's structure and ground state.", "The gap in r²SCAN+U may be too narrow, but a U on Mo or W can also open a gap in a crystal that is really a metal.", "r²SCAN+U can choose the wrong magnetic order, or give one to a crystal that really has none."], "caution": "Some of these results are doubtful; see the notes after them.", "values": {"refractive_index_at_long_wavelengths": 1.88, "electronic_permittivity": 3.55, "refractive_index_at_589_nm": 1.92, "refractive_index_at_589_nm_by_polarisation": {"across c": 1.94, "along c": 1.86}, "birefringence_at_long_wavelengths": 0.077, "birefringence_at_589_nm": 0.084, "abbe_number": 40, "onset_of_direct_absorption_at_1_per_μm_eV": 4.45, "onset_above_band_gap_eV": 0.71, "onset_of_direct_absorption_at_10_per_μm_eV": 6.17, "direct_absorption_at_589_nm_per_μm": 0, "efficiency_of_an_ideal_solar_cell_0.5_μm_thick_by_direct_absorption_percent": 0.0}, "structure": {"cell": {"a": 5.048, "c": 16.923}, "sites": [["Ac", "3a", 0, 0, 0], ["Mo", "3b", 0, 0, 0.5], ["B", "6c", 0, 0, 0.239], ["O", "18f", 0.0401, 0.422, 0.909]], "relaxed_in": "r²SCAN+U (U = 2.7 eV on Mo)", "starting_structure": "a calculated one from the Alexandria database"}, "ground_state": {"method": "r²SCAN+U", "program": "dft", "energy_above_hull_meV_per_atom": 26, "magnetic_order": "ferromagnetic", "kind_of_order_is_decided_in_this_method": false}, "notes_on_the_results": {"notes": ["The least direct gap is 4.19 eV, as in HSE06. The band gap in HSE06 is 3.74 eV, and without a phonon or the flip of a spin nothing is absorbed between the two.", "The transition across r²SCAN+U's least direct gap, at the zone-boundary point k = (0, 0.5, 1), is forbidden or nearly so: its Kane energy 2|p|²/m is under 0.01 eV. The first transition at that point whose mean Kane energy is 1 eV or more lies 2.50 eV higher.", "Some polarisation reaches 1 per μm at 4.43 eV, and at 4.90 eV all of them do, a spread of 0.48 eV. By axis, it is first reached at 4.43 eV across c and 4.90 eV along c.", "Up to 11 eV, the mean ε₂, smoothed by 0.1 eV, has peaks of 0.39 at 4.7 eV and 4.6 at 8.2 eV.", "HSE06 can hold up moments and open a false gap in a compound of a 4d or 5d metal that is really a metal, as many ruthenates and molybdates are.", "The remaining notes are on the crystal's structure and ground state.", "The magnetic order is undecided, since the lowest states are too close to rank with confidence.", "The gap depends on the order: in r²SCAN+U and on the same k-points, another state, with opposed spins and no net moment, has a gap that is 0.22 eV wider."]}, "run_times": {"this_property": ["HSE06 single point with band energies (10 atoms, 50 k-points, bands at 3 k-points, spin-polarised): 22 s on 16 vCPUs (AMD EPYC).", "PBEsol+U single point (10 atoms, 25 k-points, spin-polarised): 5 s on 4 vCPUs (AMD EPYC).", "HSE06 single point (10 atoms, 50 k-points, spin-polarised): 17 s on 16 vCPUs (Intel Xeon).", "r²SCAN+U single point with independent-particle optics, 2 runs (10 atoms, 400 k-points, spin-polarised): 19 s (1 k-point for the optics, 35 empty bands) and 83 s (46 empty bands, k·p interpolation between the k-points) on 16 vCPUs (AMD EPYC).", "Together these used 38 vCPU-minutes."]}}